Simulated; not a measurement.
{"property": "formation energy and charge levels of a defect in a 2D semiconductor or insulator", "host": "monolayer MoS₂ (2H) under 2% biaxial compression", "formula": "MoS2", "defect": "vanadium (V) on a site of Mo", "symbol": "V_Mo", "series": ["Atoms on a site of Mo, in monolayer MoS₂ under 2% biaxial compression, with what is put in changing", "V_Mo in monolayer MoS₂, with the biaxial strain changing"], "method": "Plane-wave PAW DFT in our DFT code, on a free-standing monolayer that repeats only in its plane, with no symmetry and no vibrations. r²SCAN+rVV10 made 72 rough relaxations in a cell of 48 sites at one k-point, from different sites, remade bonds, random moves and net spins, and from the lowest neutral shapes among 120 relaxations in the learned potential PET-MAD and in another. r²SCAN+rVV10 relaxed the lowest few at each charge in the main cell of 108 sites at Γ, and HSE06, which has no dispersion here, relaxed the lowest few of those, and each charge's shape at the next. r²SCAN+rVV10 also tried HSE06's lowest. rev-vdW-DF2 relaxed only r²SCAN+rVV10's lowest, or failing that HSE06's. Each of these three functionals has its own lattice, which is strained and held. Forces were brought under 0.025 eV/Å. The charges from −2 to +2 were tried. The screened hybrid is a single point on HSE06's structure. It is r²SCAN with a share of exact exchange that follows the sheet's calculated screening, from 6% at short range to 100% at long range. Spin–orbit coupling is only in the values that name it, which are single points with any moment along the normal. Each listed charge's lowest state in the main cell was tested by our DFT code's search for lower electronic states. A charged cell is corrected to a lone defect by our own form of the dielectric-slab correction (after Komsa and others, Phys. Rev. X 4, 031044), with r²SCAN+rVV10's static polarisabilities and the far atoms' potentials.", "lab_check_and_known_error": "This kind missed its lab check for levels, sites and ionisation energies, and passed it for the type of doping. The levels were measured by tunnelling in Mo and W dichalcogenides on substrates, while these sheets are free, and are themselves uncertain by 0.1 to 0.35 eV. With spin–orbit shifts added, HSE06's one-electron levels missed 21 measured depths by 0.30 eV on average (14% of the gap, against a mark of 10%), mostly by being shallower, and ordered 87% of clearly different pairs rightly. Its charge transition levels missed 12 by 0.29 eV (15%), the screened hybrid's by 0.27 (14%), and both ordered only 55% rightly. HSE06 had the measured type of doping in 24 of 26 cases, and the site, shape or spin in 10 of 14, some of them measured on thicker crystals, and two hosts' ionisation energies missed by 3% on average. Before doubtful measurements were set aside those were 25 of 29, 10 of 15 and, for three hosts, 6%. No formation energy was checked against a measurement. In r²SCAN+rVV10, and mostly in Mo and W dichalcogenides, a cell about twice as large moved formation energies and levels by 0.02 eV on average (under 1% of the mean energy or gap), though a shallow carrier's can move by 0.2. In that functional VASP repeated 49 formation energies to 0.02 eV on average (0.7% of their mean size), and 99 levels to under 0.01 eV (0.3% of the gap). In 59 cases from across this kind, a search with three times the starts found an HSE06 state that was over 0.1 eV lower (4% of a typical gap) at 10 of 195 charges, by up to 0.85 eV, though at none in a Mo or W dichalcogenide.", "definitions": "A defect counts as named while its guests stay near their sites and no other atom leaves its own by most of a bond. Other defects of the same atoms, such as swaps, weren't searched in full. Charge transition levels are thermodynamic, between the lowest shapes and spins found at each charge, and include the weakly screened energy of charging a sheet in vacuum. Of the band gaps, only the screened hybrid's and G₀W₀'s have that energy too, so a level just beyond another method's edge (a negative depth) can be inside a free sheet's gap. The screened hybrid's depths can be a few tenths of an eV too large, as its gap is mostly wider than G₀W₀'s and lacks spin–orbit coupling. A substrate or a dielectric would narrow the gap, and make donors and acceptors shallower. A carrier spreads over the cell if its mean weight on the outer half of the atoms is over 60% of that on all. A charge that is only such a carrier isn't counted, and a method that doesn't hold a charge has no value for its levels. A defect that is positive at mid-gap acts as a donor, and one that is negative as an acceptor, while a neutral one may still be a deep trap. There two charges are given where a level lies within 0.1 eV, and a neutral defect's spread carrier counts as given up. The screening length is 2π times the in-plane polarisability. One-electron levels are Kohn–Sham eigenvalues above that method's valence band, aligned by the far atoms with no charge correction. They're among the ten bands on either side of the last filled one, less those that spread over the cell. Without spin or spin–orbit coupling each holds two electrons. HSE06's solid reservoirs have r²SCAN+rVV10's cells, which are scaled to its own minimum unless they hold layers, chains or molecules. In a limit that is rich in one of the host's elements, the monolayer sets the other's, and no further compound is considered. A method in which the monolayer is unstable against its elements has no such limits. Heights count from the bent sheet, and nearest atoms are in Å from the defect's middle, with z along the normal. Moments are Hirshfeld's. A small v is a vacancy.", "notes": ["HSE06 suits metals poorly, so its formation energies that rest on metallic vanadium are less sure, though the levels don't rest on that. In HSE06, r²SCAN+rVV10 and rev-vdW-DF2 that metal has a cohesion of about 3.5, 4.9 and 5.6 eV an atom.", "At the charge +2, HSE06 didn't hold a further hole at the defect.", "At the charge -2, r²SCAN+rVV10 didn't hold a further electron at the defect.", "In the screened hybrid the charge +1 is stable over less than 0.15 eV, which is within the method's error."], "host_values": {"lattice_constants_Å": {"HSE06": [3.087], "r²SCAN+rVV10": [3.109], "rev-vdW-DF2": [3.107]}, "bonds_in_HSE06_Å": {"Mo–S": [2.37]}, "band_gap_eV": {"HSE06": 2.5, "screened hybrid": 3.01, "r²SCAN+rVV10": 2.03, "rev-vdW-DF2": 1.81, "r²SCAN+rVV10 with spin–orbit coupling": 1.92}, "valence_band_from_the_vacuum_eV": {"HSE06": -6.28, "screened hybrid": -6.58, "r²SCAN+rVV10": -6.1, "rev-vdW-DF2": -6.07, "r²SCAN+rVV10 with spin–orbit coupling": -6.03}, "static_screening_length_in_r²SCAN+rVV10_Å": 41.1, "formation_energy_eV_per_formula_unit": {"HSE06": -2.88, "r²SCAN+rVV10": -2.73, "rev-vdW-DF2": -2.64}}, "formation_energy_when_neutral_eV": {"from non-magnetic bcc V and bcc Mo": {"HSE06": 0.29, "r²SCAN+rVV10": 0.25, "rev-vdW-DF2": 0.27}, "on the two limits": "They are lower bounds, since a guest's own compounds with the host's elements may form first, which can raise them by several eV.", "Mo-rich, with V from non-magnetic bcc V": {"HSE06": 0.29, "r²SCAN+rVV10": 0.25, "rev-vdW-DF2": 0.27}, "S-rich, with V from non-magnetic bcc V": {"HSE06": -2.59, "r²SCAN+rVV10": -2.48, "rev-vdW-DF2": -2.36}}, "charge_with_the_Fermi_level_at_mid_gap": {"HSE06": "-1", "screened hybrid": "-1", "r²SCAN+rVV10": "-1", "rev-vdW-DF2": "-1"}, "charges_stable_within_the_gap": {"HSE06": [0, -1], "screened hybrid": [1, 0, -1]}, "charge_transition_levels": [{"transition": "(+1/0)", "from_the_vacuum_eV": {"HSE06": -6.46, "screened hybrid": -6.45, "r²SCAN+rVV10": -6.37, "rev-vdW-DF2": -6.33, "r²SCAN+rVV10 with spin–orbit coupling": -6.36}, "above_the_valence_band_eV": {"HSE06": -0.17, "screened hybrid": 0.13, "r²SCAN+rVV10": -0.27, "rev-vdW-DF2": -0.26, "r²SCAN+rVV10 with spin–orbit coupling": -0.33}, "below_the_conduction_band_eV": {"HSE06": 2.67, "screened hybrid": 2.89, "r²SCAN+rVV10": 2.3, "rev-vdW-DF2": 2.07, "r²SCAN+rVV10 with spin–orbit coupling": 2.25}}, {"transition": "(0/-1)", "from_the_vacuum_eV": {"HSE06": -5.58, "screened hybrid": -5.58, "r²SCAN+rVV10": -5.55, "rev-vdW-DF2": -5.56, "r²SCAN+rVV10 with spin–orbit coupling": -5.53}, "above_the_valence_band_eV": {"HSE06": 0.7, "screened hybrid": 1.0, "r²SCAN+rVV10": 0.55, "rev-vdW-DF2": 0.51, "r²SCAN+rVV10 with spin–orbit coupling": 0.5}, "below_the_conduction_band_eV": {"HSE06": 1.8, "screened hybrid": 2.02, "r²SCAN+rVV10": 1.47, "rev-vdW-DF2": 1.3, "r²SCAN+rVV10 with spin–orbit coupling": 1.43}}], "agreement_of_the_methods": "HSE06, r²SCAN+rVV10 and rev-vdW-DF2 agree on the sign of the formation energy from the elements, and span 0.04 eV, or 14% of the largest. HSE06, screened hybrid, r²SCAN+rVV10 and rev-vdW-DF2 agree on its charge at mid-gap. From the vacuum, the 4 functionals' (+1/0) levels span 0.13 eV, or 5% of HSE06's gap. From the vacuum, the 4 functionals' (0/-1) levels span 0.03 eV, or 1% of HSE06's gap.", "states": [{"charge": 1, "method": "HSE06", "net_spin_μB": 2, "structure": "One V lies 0.05 Å sideways from a site of Mo, with 6 S at 2.32 (×4) and 2.36 (×2) Å and 6 Mo at 3.05 (×2), 3.11 (×2) and 3.16 (×2) Å.", "largest_moments_μB": ["V 0.77", "Mo 0.20", "Mo 0.20", "Mo 0.20", "Mo 0.20"], "Bader_charges_e": ["V +1.45"], "one_electron_levels_in_the_gap_eV": {"HSE06": ["2.08: up, empty, 39% on Mo, 36% on V, 25% on S", "2.28: up, empty, 44% on Mo, 33% on S, 22% on V", "2.38: up, empty, 50% on Mo, 42% on S, 8% on V", "0.42: down, empty, 59% on Mo, 30% on S, 11% on V", "0.51: down, empty, 50% on Mo, 34% on S, 15% on V"], "r²SCAN+rVV10 with spin–orbit coupling": ["0.05: empty", "0.11: empty", "1.72: empty", "1.87: empty"]}, "charge_correction_eV": 0.76, "nearest_atoms": ["V 0.00 0.00 0.00", "S 1.48 -0.90 1.54", "S 1.48 -0.90 -1.54", "S -0.04 1.74 1.54", "S -0.04 1.74 -1.54", "S -1.56 -0.90 1.52", "S -1.56 -0.90 -1.52", "Mo 3.05 -0.01 0.00", "Mo 1.52 2.64 0.00", "Mo -1.58 2.68 0.00", "Mo 1.53 -2.71 0.00", "Mo -3.16 -0.04 0.00", "Mo -1.61 -2.72 0.00"], "next_states_found": [{"higher_by_eV": {"HSE06": 0.06}, "net_spin_μB": 0, "structure": "One V lies 0.05 Å sideways from a site of Mo, with 6 S at 2.31 (×4) and 2.35 (×2) Å and 6 Mo at 3.04 (×2), 3.11 (×2) and 3.16 (×2) Å. Its moments are opposed (a broken-symmetry state), so this isn't a true gap between multiplets."}]}, {"charge": 0, "method": "HSE06", "net_spin_μB": 1, "structure": "One V lies 0.05 Å sideways from a site of Mo, with 6 S at 2.29 (×2) and 2.34 (×4) Å and 6 Mo at 3.03 (×2), 3.09 (×2) and 3.16 (×2) Å.", "largest_moments_μB": ["V 0.39", "Mo 0.22", "Mo 0.22"], "Bader_charges_e": ["V +1.45"], "one_electron_levels_in_the_gap_eV": {"HSE06": ["2.38: up, empty, 44% on Mo, 29% on S, 27% on V", "0.63: down, empty, 53% on Mo, 33% on S, 14% on V"], "r²SCAN+rVV10 with spin–orbit coupling": ["0.01: filled", "0.19: empty"]}, "nearest_atoms": ["V 0.00 0.00 0.00", "S 1.46 -0.84 1.55", "S 1.46 -0.84 -1.55", "S -0.05 1.77 1.53", "S -0.05 1.77 -1.53", "S -1.56 -0.85 1.53", "S -1.56 -0.85 -1.53", "Mo 1.48 -2.64 0.00", "Mo 3.03 0.04 0.00", "Mo 1.51 2.70 0.00", "Mo -1.58 -2.66 0.00", "Mo -1.58 2.73 0.00", "Mo -3.16 0.00 0.00"]}, {"charge": -1, "method": "HSE06", "net_spin_μB": 0, "structure": "One V lies on a site of Mo, with 6 S at 2.32 Å and 6 Mo at 3.08 Å.", "Bader_charges_e": ["V +1.44"], "one_electron_levels_in_the_gap_eV": {"HSE06": ["0.00: filled, 44% on Mo, 36% on S, 20% on V", "0.16 (×2): filled, 64% on Mo, 28% on S, 8% on V"], "r²SCAN+rVV10 with spin–orbit coupling": ["0.04 (×4): filled", "0.16 (×2): filled"]}, "charge_correction_eV": 0.8, "nearest_atoms": ["V 0.00 0.00 0.00", "S -1.50 -0.87 -1.54", "S 0.00 1.73 1.54", "S 0.00 1.73 -1.54", "S 1.50 -0.87 1.54", "S 1.50 -0.87 -1.54", "S -1.50 -0.87 1.54", "Mo -1.55 2.67 0.00", "Mo 1.54 -2.67 0.00", "Mo 1.55 2.67 0.00", "Mo -3.08 0.00 0.00", "Mo -1.54 -2.67 0.00", "Mo 3.08 0.00 0.00"]}], "run_times": ["r²SCAN+rVV10 single point in our DFT code (48 atoms): 12 s on 4 vCPUs (AMD EPYC).", "r²SCAN+rVV10 rough relaxations of the search, up to eight in turn, in our DFT code, 17 runs (48 atoms): 49 to 2,276 s each on 4 vCPUs (AMD EPYC, Intel Xeon).", "relaxations with a learned potential, and not DFT (48 atoms): 7 s on one shared H100.", "relaxations with the learned potential PET-MAD, and not DFT (48 atoms): 381 s on 16 vCPUs (AMD EPYC).", "r²SCAN+rVV10 single point in our DFT code, 5 runs (108 atoms): 25 to 191 s each on 16 vCPUs (AMD EPYC, Intel Xeon).", "r²SCAN+rVV10 relaxation in our DFT code, 8 runs (108 atoms): 38 to 233 s each on 16 vCPUs (AMD EPYC, Intel Xeon).", "HSE06 single point in our DFT code (108 atoms): 11 s on one H200.", "HSE06 relaxation in our DFT code, 5 runs (108 atoms): 14 to 26 s each on one H100.", "HSE06 search for a lower electronic state in our DFT code, 3 runs (108 atoms): 38 to 62 s each on one H100.", "r²SCAN+rVV10 search for a lower electronic state in our DFT code, 4 runs (108 atoms): 231 to 801 s each on 16 vCPUs (AMD EPYC, Intel Xeon).", "screened hybrid single point in our DFT code (108 atoms): 22 s on one H200.", "screened hybrid single point with a search for a lower electronic state in our DFT code, 3 runs (108 atoms): 32 to 81 s each on one H100.", "rev-vdW-DF2 single point in our DFT code (108 atoms): 20 s on 16 vCPUs (AMD EPYC).", "rev-vdW-DF2 relaxation with a search for a lower electronic state in our DFT code, 3 runs (108 atoms): 183 to 278 s each on 16 vCPUs (Intel Xeon).", "r²SCAN+rVV10 spin–orbit single point in our DFT code (108 atoms): 13 s on one H200.", "r²SCAN+rVV10 spin–orbit single point with a search for a lower electronic state in our DFT code, 3 runs (108 atoms): 16 to 44 s each on one H100."]}